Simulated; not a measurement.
{"formula": "LaVI5O16", "space_group": "P2_1/c", "property": "a calculation that gave no result", "of": "relaxed structure and ground state", "method": {"name": "optB86b-vdW", "program": "VASP 6.6.1", "in_general": "The crystal is relaxed with density functional theory in VASP, a plane-wave PAW code, using optB86b-vdW, a nonlocal van der Waals functional, with spin. DFT starts from a learned potential's guess (PET-MAD or PET-OMat) where that lies near the starting structure, and from the starting structure too where the guess goes far. A few collinear magnetic orders are tried wherever a moment survives, and the relaxation keeps the starting symmetry unless such an order lowers it. All this is at 0 K, for perfectly ordered crystals, without zero-point energy, spin–orbit coupling or a Hubbard U. VASP gives the energies, forces and stresses, and our own optimiser moves the atoms and the cell, with the stress corrected for the finite cutoff."}, "notes": ["Its times may leave out other runs that it had begun."], "structure": {"relaxed_in": null, "starting_structure": "a measured one from the Crystallography Open Database", "before_relaxation": {"space_group": "P2_1/c", "cell": {"a": 7.562, "b": 18.102, "c": 12.624, "beta": 124.26}, "sites": [["La", "4e", 0.0119, 0.2338, 0.2602], ["V", "4e", 0.4961, 0.5013, 0.7682], ["I", "4e", 0.0297, 0.5051, 0.2408], ["I", "4e", 0.1288, 0.6293, 0.5518], ["I", "4e", 0.3129, 0.3264, 0.1024], ["I", "4e", 0.3457, 0.6629, 0.0658], ["I", "4e", 0.4579, 0.1247, 0.0631], ["O", "4e", 0.0091, 0.0928, 0.2105], ["O", "4e", 0.0487, 0.1763, 0.4525], ["O", "4e", 0.0943, 0.0515, 0.8741], ["O", "4e", 0.1725, 0.6612, 0.8931], ["O", "4e", 0.2021, 0.6964, 0.4763], ["O", "4e", 0.2177, 0.6822, 0.6935], ["O", "4e", 0.25, 0.1943, 0.9741], ["O", "4e", 0.267, 0.2214, 0.7094], ["O", "4e", 0.2819, 0.0786, 0.6346], ["O", "4e", 0.3116, 0.5223, 0.3], ["O", "4e", 0.318, 0.5646, 0.0859], ["O", "4e", 0.3306, 0.5186, 0.8061], ["O", "4e", 0.3479, 0.0881, 0.1507], ["O", "4e", 0.3518, 0.6863, 0.3128], ["O", "4e", 0.359, 0.57, 0.6107], ["O", "4e", 0.3959, 0.1667, 0.412]]}}, "notes_on_the_results": {"notes": ["It was stopped before it finished."]}, "run_times": {"this_calculation": ["The learned potential PET-OMat, first guess at the structure, which DFT may not use (92 atoms): 17 s on 4 vCPUs (Intel Xeon).", "VASP, optB86b-vdW single point, 10 runs (92 atoms): from 20 min (4 k-points, spin-polarised, light settings) to 2.7 h (32 k-points, spin-polarised) on 32 vCPUs (AMD EPYC), summing to 9.5 h.", "The learned potential PET-OMat, finite-difference Hessian to precondition DFT's relaxation, 3 runs (92 atoms): 30 to 60 s each on 4 vCPUs, summing to 2.4 min.", "VASP, optB86b-vdW relaxation, 3 runs (92 atoms, spin-polarised): from 78 min (4 k-points, 3 steps) to 4.6 h (8 k-points, 6 steps) on 32 vCPUs, summing to 8.9 h.", "VASP, optB86b-vdW single point with band energies, unfinished (92 atoms, 16 k-points, spin-polarised): 10 h on 32 vCPUs (AMD EPYC).", "Together these used 910 vCPU-hours."]}}